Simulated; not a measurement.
{"formula": "BeTe", "space_group": "F-43m", "property": "relaxed structure and ground state", "method": {"name": "SCAN", "program": "VASP 6.6.1", "in_general": "The crystal is relaxed with density functional theory in VASP, a plane-wave PAW code, using SCAN, a meta-GGA functional, with spin. DFT starts from a learned potential's guess (PET-MAD or PET-OMat) where that lies near the starting structure, and from the starting structure too where the guess goes far. A few collinear magnetic orders are tried wherever a moment survives, and the relaxation keeps the starting symmetry unless such an order lowers it. All this is at 0 K, for perfectly ordered crystals, without zero-point energy, spin–orbit coupling, a Hubbard U or long-range dispersion forces. VASP gives the energies, forces and stresses, and our own optimiser moves the atoms and the cell, with the stress corrected for the finite cutoff.", "caveats": ["Spin–orbit coupling, which is left out, may narrow this gap. In our tests on 257 tellurides, pooled over methods from PBE and r²SCAN to hybrids and G₀W₀, it took 0.2 eV off the gap in the median, and up to 0.6."]}, "values": {"volume_Å3_per_atom": 22.5, "density_g_per_cm3": 5.04, "formation_energy_eV_per_atom": -0.44, "band_gap_eV": 2.26, "least_direct_gap_eV": 3.99, "magnetic_order": "none"}, "structure": {"cell": {"a": 5.646}, "sites": [["Be", "4a", 0, 0, 0], ["Te", "4c", 0.25, 0.25, 0.25]], "relaxed_in": "SCAN", "starting_structure": "a calculated one from the Materials Project", "before_relaxation": {"space_group": "F-43m", "cell": {"a": 5.663}, "sites": [["Be", "4a", 0, 0, 0], ["Te", "4c", 0.25, 0.25, 0.25]]}}, "notes_on_the_results": {"notes": ["Relaxed BeTe: space group F-43m, 2 atoms in the primitive cell, 22.50 Å³ per atom, 5.04 g/cm³", "Neighbours: Be has 4 Te at 2.44 Å [BeTe₄ tetrahedron]. Te has 4 Be at 2.44 Å. The shortest Be–Be distance is 3.99 Å.", "Formation energy: −0.440 eV per atom, from hcp Be (space group P6_3/mmc) and trigonal Te (space group P3_121).", "Magnetism: no moments survive from a start with parallel spins.", "Band gap (SCAN): 2.26 eV, indirect, from Γ to X. The least direct gap is 3.99 eV, at Γ. Spin–orbit coupling, which is left out, may narrow this gap. In our tests on 257 tellurides, pooled over methods from PBE and r²SCAN to hybrids and G₀W₀, it took 0.2 eV off the gap in the median, and up to 0.6."]}, "run_times": {"this_calculation": ["VASP, SCAN single point, 2 runs (2 atoms): 9 s (5×5×5 k-mesh, spin-polarised, light settings) and 11 s (432 k-points) on 4 vCPUs (Intel Xeon).", "The learned potential PET-OMat, finite-difference Hessian to precondition DFT's relaxation (2 atoms): 8 s on 4 vCPUs (AMD EPYC).", "VASP, SCAN relaxation (2 atoms, 5×5×5 k-mesh, 3 steps): 20 s on 4 vCPUs (Intel Xeon).", "VASP, SCAN single point with band energies (2 atoms, 6×6×6 k-mesh, bands at 79 k-points): 44 s on 4 vCPUs (AMD EPYC).", "Together these used 6.1 vCPU-minutes."]}}